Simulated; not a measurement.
{"formula": "NaTl3Np2Te6", "space_group": "C2/m", "property": "relaxed structure and formation energy", "method": {"name": "r²SCAN+rVV10", "program": "dft", "known_error": "On compounds of Pa to Cm in our tests, with or without rVV10, it missed over 50 measured formation enthalpies by 0.07 to 0.08 eV per atom and 147 volumes by 2.2% on average."}, "notes": ["A learned potential took the relaxation's first steps, and DFT finished it. No distortion of lower symmetry was looked for, except any that an order of spins or orbitals brings, so the crystal may be unstable against one.", "The values with spin–orbit coupling rest on a further run, with no atom moved and the spins started along c. All the others leave it out. With Pa to Cm we haven't tested the coupling's effect on the formation energy against measurement, and it can differ much between functionals and between programs.", "The hull is built from a list of measured and predicted phases of these elements, in the same method. Most of those were relaxed by a learned potential and then loosely by DFT, which in a few left the potential's cell as it was.", "In our tests the cohesive energies of Th to Cm missed by up to 1 eV per atom.", "Without spin–orbit coupling, which lowers free atoms of Tl, Pb, Bi and Po, the cohesive energy is too high.", "A label such as Tl1 counts that element's sites, in the structure's order.", "The formation energy is relative to bcc Na, hcp Tl, α-Np and trigonal Te.", "Our list of phases has no other structure of this formula, so none was compared.", "A partly filled 5f shell has several states in r²SCAN, and a calculation can end in one that is up to 0.1 eV per atom above the lowest, with another gap and another ranking of the magnetic orders.", "The moments on neptunium are the spins alone, without the orbital moment, which opposes the spin and is usually as large or larger. The real moments on neptunium, and their order, may be quite different, or they may vanish.", "Neptunium has no stable isotope, so this crystal is radioactive.", "With moments on an open 5f shell, the gap in r²SCAN+rVV10 was typically one to two thirds of HSE06's in our tests, both without spin–orbit coupling, which may narrow them.", "With spin–orbit coupling a gap in r²SCAN+rVV10 is usually too narrow, so it needn't be nearer the real one than the gap without.", "r²SCAN+rVV10 can choose the wrong magnetic order, or give one to a crystal that really has none."], "structure": {"cell": {"a": 7.755, "b": 13.37, "c": 8.409, "beta": 107.61}, "sites": [["Na", "2a", 0, 0, 0], ["Tl", "2d", 0, 0.5, 0.5], ["Tl", "4h", 0, 0.159, 0.5], ["Np", "4g", 0, 0.3318, 0], ["Te", "4i", 0.2804, 0, 0.7895], ["Te", "8j", 0.249, 0.3235, 0.7774]], "relaxed_in": "r²SCAN+rVV10", "before_relaxation": {"source": "a calculated one from the Alexandria database", "space_group": "C2/m", "cell": {"a": 7.802, "b": 13.459, "c": 8.497, "beta": 107.48}, "sites": [["Na", "2a", 0, 0, 0], ["Tl", "2d", 0, 0.5, 0.5], ["Tl", "4h", 0, 0.1588, 0.5], ["Np", "4g", 0, 0.3319, 0], ["Te", "4i", 0.2851, 0, 0.7919], ["Te", "8j", 0.2487, 0.3217, 0.7817]]}}, "values": {"formation_energy_eV_per_atom": -0.853, "energy_above_hull_meV_per_atom": 37, "cohesive_energy_eV_per_atom": 3.61, "band_gap_eV": 0.73, "gap_is_direct": false, "least_direct_gap_eV": 0.82, "density_g_per_cm3": 7.5, "volume_Å3_per_atom": 34.63, "magnetic_order": "antiferromagnetic", "kind_of_order_is_decided_in_this_method": true, "net_moment_μB_per_formula_unit": 0.0, "formation_energy_with_spin_orbit_eV_per_atom": -0.813, "band_gap_with_spin_orbit_eV": 0.53, "dimensions_of_bonding": 3, "is_polar": false, "nearest_neighbours_Å": {"Np–Te": 3.04, "Na–Te": 3.19, "Tl–Te": 3.36}, "neighbours": {"Na": "6 Te (2 at 3.19 and 4 at 3.26 Å) [NaTe₆ octahedron, angles 86 to 94°]", "Tl1": "6 Te (2 at 3.37 and 4 at 3.47 Å) [TlTe₆ octahedron, angles 79 to 101°]", "Tl2": "6 Te (2 at 3.36, 2 at 3.46 and 2 at 3.47 Å) [TlTe₆ octahedron, angles 79 to 104°]", "Np": "6 Te (2 at 3.04 and 4 at 3.07 Å) [NpTe₆ octahedron, angles 85 to 95°]", "Te1": "2 Np at 3.04 Å, 1 Na at 3.19 Å and 3 Tl (1 at 3.37 and 2 at 3.46 Å)", "Te2": "2 Np at 3.07 Å, 1 Na at 3.26 Å and 3 Tl (1 at 3.36 and 2 at 3.47 Å)"}, "lowest_mixture_of_other_formulas": [{"formula": "Tl9NpTe6", "space_group": "I4/m", "share_of_atoms": 0.444, "formation_energy_eV_per_atom": -0.52, "structure_is_by_analogy": true}, {"formula": "NaNpTe2", "space_group": "R-3m", "share_of_atoms": 0.333, "formation_energy_eV_per_atom": -1.338, "structure_is_from": "Alexandria"}, {"formula": "NpTe3", "space_group": "Cmcm", "share_of_atoms": 0.222, "formation_energy_eV_per_atom": -0.961, "structure_is_from": "the Materials Project"}], "energy_above_that_mixture_meV_per_atom": 37}, "notes_on_the_results": {"notes": ["Through its 6 Te, Na shares edges with 6 Tl and 6 Np, and corners with 6 Tl. Through its 6 Te, each Tl shares edges with 2 Na, 6 Tl and 4 Np, and corners with 2 Na and 4 Np. Through its 6 Te, Np shares edges with 3 Na, 6 Tl and 3 Np, and corners with 6 Tl.", "The band gap is indirect, from the zone-boundary point k = (0, 0, 0.5) to a point near k = (0.43, 0.05, −0.6). The least direct gap lies at the zone-boundary point k = (0, 1, 0). Here k is in the reciprocal axes of the conventional cell.", "Spin–orbit coupling changes the gap by at most a third, and on average narrows the direct gaps by under a third of the least one, so the bands are taken not to be inverted by it."]}, "run_times": {"relaxation_and_ground_state": ["The learned potential PET-OMat, first guess at the structure, which DFT may not use (12 atoms): 9 s on 4 vCPUs (Intel Xeon).", "r²SCAN+rVV10 single point (12 atoms, 3×3×3 k-mesh, spin-polarised): 87 s on 4 vCPUs (AMD EPYC).", "r²SCAN+rVV10 single point, 16 runs (spin-polarised, light settings): from 21 s (12 atoms, 5×5×5 k-mesh) to 27 min (24 atoms, 72 k-points) on 16 vCPUs, summing to 60 min.", "r²SCAN+rVV10 relaxation, 4 runs (12 atoms, spin-polarised): from 2.7 min (240 k-points, 2 steps) to 5.6 min (48 k-points, 7 steps) on 16 vCPUs, summing to 19 min.", "r²SCAN+rVV10 single point with band energies, 4 runs (12 atoms, spin-polarised): from 74 s (100 k-points, bands at 17 k-points) to 3.7 min (100 k-points, bands at 76 k-points) on 16 vCPUs, summing to 10 min.", "r²SCAN+rVV10+SOC single point with band energies, 2 runs (12 atoms, 30 k-points): 3.9 min (bands at 11 k-points) and 50 min (with a search for the band edges over many further k-points) on 16 vCPUs.", "Together these used 38 vCPU-hours."]}}